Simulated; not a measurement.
{"formula": "Y2Pt3AuSi4", "space_group": "P-4m2", "property": "Bader charges", "method": {"name": "r²SCAN, with Bader's analysis of the density", "program": "our DFT code", "known_error": "In our tests on over 100 crystals, our DFT code's and VASP's mean charges of an element differed by 0.01 e in the median, and by about 0.3 e at most, in perchlorates, where our DFT code's match a calculation with all the electrons."}, "notes": ["Sites are numbered by element in the order of the structure's list, and are given only where an element's atoms differ by 0.05 e or more.", "A Bader charge is not an oxidation state: in a salt it's usually smaller, and in an alloy it also counts how the atoms share the space.", "Our own script averages the atoms' charges, and gives any maximum of the density on a bond between two like atoms of a non-metal or metalloid to those atoms.", "Electrons between the atoms, as in an electride, count as an atom's unless the density has a maximum there.", "The values leave out spin–orbit coupling."], "structure": {"cell": {"a": 4.206, "c": 9.87}, "sites": [["Y", "2g", 0, 0.5, 0.2544], ["Pt", "1a", 0, 0, 0], ["Pt", "2g", 0, 0.5, 0.6207], ["Au", "1b", 0.5, 0.5, 0], ["Si", "1c", 0.5, 0.5, 0.5], ["Si", "1d", 0, 0, 0.5], ["Si", "2g", 0, 0.5, 0.8609]], "relaxed_in": "r²SCAN", "starting_structure": "a calculated one from the Alexandria database"}, "values": {"mean_charges_e": {"Y": 1.8, "Pt": -2.03, "Au": -1.03, "Si": 0.88}, "charges_of_unlike_sites_e": {"Pt1": -1.29, "Pt2": -2.4, "Si1": 1.09, "Si2": 1.08, "Si3": 0.68}, "mean_basin_volumes_Å3": {"Y": 15.1, "Pt": 24.8, "Au": 21.6, "Si": 12.2}}, "ground_state": {"method": "r²SCAN", "program": "our DFT code", "energy_above_hull_meV_per_atom": 0, "magnetic_order": "none"}, "run_times": {"this_property": ["Our DFT code, r²SCAN single point with Bader charges (10 atoms, 486 k-points): 40 s on 4 vCPUs (AMD EPYC)."]}}